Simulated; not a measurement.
{"formula": "CaLaRh4In2", "space_group": "P-6m2", "property": "optical response and colour of a metal", "method": {"name": "r²SCAN", "program": "dft", "known_error": "In our tests on 21 metals, its reflectance near 633 nm missed the measured one by 4 percentage points in the median, but by 19 to 28 in copper, TiN and AuAl₂, and in an earlier test by 38 in VN."}, "notes": ["The spectrum is that of independent particles, without local fields or spin–orbit coupling. The free electrons' damping isn't calculated, but taken as 0.1 eV. The transitions between bands are smeared by 0.1 eV, and their lifetimes, which would smooth peaks and dips, are left out.", "A reflectance is a flat surface's at normal incidence, and the colour is that of its mirror reflection in daylight. They and ε are means over polarisations. The film is free-standing and has that mean ε, and the sunlight is AM1.5G. The sphere is far smaller than the wavelength, and a value for a range is a mean over photon energy.", "r²SCAN misplaces the f levels of La, so the transitions from or to them are unreliable.", "The lowest plasmon is taken as the first energy at which ε₁ rises through zero with an ε₂ under 2, or under 5 if that zero is sharp. The strongest peak of energy loss can lie far higher. Over 8 eV ε₁ often grazes zero, so the plasmon can be many eV wide, and another zero could have counted. Its energy hasn't been tested against measurement."], "values": {"unscreened_plasma_energy_of_free_electrons_eV": 3.27, "least_unscreened_plasma_energy_over_polarisations_eV": 2.61, "polarisation_of_plasmon_and_onset": "across c", "lowest_plasmon_eV": 10.32, "interband_onset_eV": null, "reflectance_percent": {"450 nm": 53, "550 nm": 56, "633 nm": 58, "650 nm": 57}, "permittivity_at_633_nm": {"ε1": -3.9, "ε2": 20}, "interband_ε2": {"0.5 eV": 81, "0.75 eV": 45, "1 eV": 44, "1.25 eV": 30, "1.5 eV": 24, "2 eV": 19, "3 eV": 12, "5 eV": 6.0}, "plasmonic_quality_−ε1/ε2_at_633_nm": 0.2, "colour_CIELAB": {"L*": 80, "a*": 0, "b*": 3, "C*": 3}, "sunlight_absorbed_by_an_opaque_piece_percent": 40, "daylight_through_a_10_nm_film_percent": 26, "width_of_hyperbolic_range_eV": 0.0, "absorption_of_a_small_sphere_in_water_um2_per_um3": {"400 to 700 nm": 17, "700 to 1350 nm": 5.2}, "mean_interband_ε2_from_800_to_2500_nm": 41}, "structure": {"cell": {"a": 4.548, "c": 9.142}, "sites": [["Ca", "1a", 0, 0, 0], ["La", "1d", "1/3", "2/3", 0.5], ["Rh", "2g", 0, 0, 0.3309], ["Rh", "2h", "1/3", "2/3", 0.1887], ["In", "2i", "2/3", "1/3", 0.2399]], "relaxed_in": "r²SCAN", "starting_structure": "a calculated one from the Open Quantum Materials Database"}, "ground_state": {"method": "r²SCAN", "program": "dft", "energy_above_hull_meV_per_atom": 108, "magnetic_order": "none"}, "notes_on_the_results": {"notes": ["The free electrons' plasma energy is 3.27 eV (3.6 across c and 2.6 along c). The plasmon is given for light polarised across c, where the crystal conducts best. That polarisation's ε₁ first rises through zero at 8.76 eV, but with an ε₂ of 2.3 that is too damped to count as a plasmon. With such a loss a zero counts only if its width is under a fifth of its energy, and this one's width is 2.95 eV. The lowest zero that is sharp, or has little loss, is the plasmon at 10.32 eV.", "Up to 8 eV, the mean ε₂ of the transitions between bands has a local peak of 4.5 at 7.4 eV. For light polarised across c, the ε₂ of the transitions between bands is already over 1 at 0.3 eV, the lowest energy that is looked at, so no onset is given. A clear window, in which it stays under 1 just above the plasmon, is looked for only where the plasmon lies under 5 eV.", "At 633 nm, by axis, ε is −8.3 + 21i across c and 4.9 + 17i along c. Depending on the polarisation, it reflects 63% across c and 47% along c, a contrast of 16 points.", "The absorption of a small sphere of it in water has no strong, clear peak between 0.5 and 5 eV, but rises to 75 μm² per μm³ by 5 eV. The sphere's plasmon needs ε₁ near −3.5 and a small ε₂.", "From 1.30 eV to 2.54 eV, ε₁ is negative for one polarisation and positive for another, and that is the widest of several such stretches. But to count as hyperbolic it has to be larger in size than ε₂ in both, and no such range is 0.05 eV wide. Within that stretch it comes nearest at 1.92 eV, where ε is −8.0 + 22i across c and 5.0 + 17i along c."]}, "run_times": {"this_property": ["r²SCAN single point with independent-particle optics (8 atoms, 500 k-points, 145 bands, k·p interpolation between the k-points): 97 s on 4 vCPUs (Intel Xeon)."]}}